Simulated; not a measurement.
{"formula": "EuSn2Br6", "space_group": "R-3m", "property": "Mössbauer parameters", "of": {"nucleus": "119Sn"}, "method": {"name": "r²SCAN+rVV10", "program": "dft", "known_error": "In our tests its isomer shifts missed 27 measured ones by 0.12 mm/s on average, and its splittings were typically a quarter off, and too large for tin(II)."}, "notes": ["The parameters are for atoms at rest. Velocities are for the γ ray of 23.87 keV. The splitting has the sign of eQVzz, for the excited level's tabulated quadrupole moment Q of −132 mb (Stone, IAEA, INDC(NDS)-0833, 2021).", "The hyperfine field rests on the calculated magnetic order, leaves out its orbital and dipolar parts, and isn't given as a value. At Sb in Pd₂MnSb it was 15% too large (Phys. Rev. C 13, OSTI 7362589).", "The isomer shift is against CaSnO₃ or SnO₂, from the density at the nucleus by a straight line that is fitted to the measured shifts of 27 sites. How well it ranks similar crystals hasn't been tested.", "Spin–orbit coupling is left out, which can move the gradients at and beside Eu and Sn. In our tests it moved some heavy elements' by next to nothing, and Bi's in Bi₂Se₃ by over half.", "The gradients are those of the magnetic state, whose order, uneven filling of the orbitals or slight distortion can give a site a gradient or an asymmetry that the structure's symmetry forbids.", "The remaining notes are on the crystal's structure and ground state.", "r²SCAN can make the volume of a compound of divalent Eu 5% too small."], "caution": "The crystal's structure or ground state is in some doubt; see the notes after the results.", "structure": {"cell": {"a": 4.368, "c": 55.989}, "sites": [["Eu", "3a", 0, 0, 0], ["Sn", "6c", 0, 0, 0.4446], ["Br", "6c", 0, 0, 0.0821], ["Br", "6c", 0, 0, 0.193], ["Br", "6c", 0, 0, 0.3044]], "relaxed_in": "r²SCAN+rVV10", "starting_structure": "a calculated one, made by putting other elements into a structure from the Materials Project or the Crystallography Open Database and relaxing it with the learned potential PET-OMat"}, "values": {"sites": {"Sn": {"isomer_shift_mm_per_s": 4.26, "quadrupole_splitting_mm_per_s": -0.15, "Vzz_1e21_V_per_m2": 1.82, "asymmetry": 0, "Vzz_axis": "along c", "contact_hyperfine_field_T": null}}}, "ground_state": {"method": "r²SCAN+rVV10", "program": "dft", "energy_above_hull_meV_per_atom": 58, "magnetic_order": "ferromagnetic", "kind_of_order_is_decided_in_this_method": false}, "notes_on_the_results": {"notes": ["At Sn the calculation gives a contact hyperfine field of −0.1 T, counted as positive along the crystal's net spin moment.", "By Löwdin's projections, Sn's valence shell holds 1.98 s and 1.42 p electrons, of which the p orbital along the axis of Vzz holds 0.45 electrons, and the two across it 0.49 each on average. These counts move charge from anions to cations, so they compare only between sites with like neighbours, and to about 0.03 electron. In our tests an imbalance of under 0.2 electron followed the gradient poorly. In a few test crystals an s electron was worth about +3.6 mm/s of shift, and a p electron −0.4.", "The remaining notes are on the crystal's structure and ground state.", "The magnetic order is undecided, since the lowest states are too close to rank with confidence.", "r²SCAN puts europium's filled 4f states too high, which often closes a gap, and then makes its magnetic order unreliable. In that functional the crystal's electrons nearly fill whole bands, so the real one may well be a semiconductor.", "Spin–orbit coupling takes the ground state's density of states at the Fermi level from 0.19 to 0.07 per eV per atom.", "r²SCAN+rVV10 can choose the wrong magnetic order in a metal."]}, "run_times": {"this_property": ["r²SCAN+rVV10 single point with electric field gradients, 2 runs (9 atoms, spin-polarised): 49 s (675 k-points) and 2.0 min (1,600 k-points) on 16 vCPUs (Intel Xeon).", "r²SCAN+rVV10 single point (9 atoms, 338 k-points, spin-polarised): 46 s on 16 vCPUs (Intel Xeon).", "Together these used 57 vCPU-minutes."]}}